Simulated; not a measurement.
{"formula": "ZnSnAs2", "space_group": "I-42d", "property": "core-level binding energy in X-ray photoemission", "of": {"line": "As 3d5/2"}, "method": {"name": "HSE06 without the valence electrons' spin–orbit coupling, with a core electron taken out of one atom in a supercell of 64 atoms, and the valence electrons relaxed (ΔSCF)", "program": "dft", "known_error": "In our tests without moments, this calculation in HSE06 put 15 measured lines of elements past Ti too low by 0.4 to 2.8 eV, so only differences between one element's crystals should be set against measurements."}, "notes": ["The hole leaves the supercell charged. The DFT code adds 0.13 eV for its periodic images, with the electrons' permittivity of 13.7 that it gives in r²SCAN.", "Counted from the valence band's top, an energy tells as much of that top as of the atom's charge, and a spectrum that is counted from the Fermi level would lie higher.", "The energies are the calculation's own, with no measured line to set their scale. In the supercell, the DFT code's search for a lower state of the electrons was off. Satellites, vibrations and surfaces are left out.", "The remaining notes are on the crystal's structure and ground state.", "The ground state's two gaps alone don't show whether spin–orbit coupling has inverted the bands.", "With spin–orbit coupling a gap in r²SCAN+rVV10 is usually too narrow, unless the bands are inverted, so it needn't be nearer the real one than the gap without."], "caution": "The crystal's structure or ground state is in some doubt; see the notes after the results.", "values": {"binding_energy_from_the_valence_band_top_eV": 40.11, "counted_from": "the valence band's top"}, "structure": {"cell": {"a": 5.838, "c": 11.718}, "sites": [["Zn", "4a", 0, 0, 0], ["Sn", "4b", 0, 0, 0.5], ["As", "8d", 0.2261, 0.25, 0.125]], "relaxed_in": "r²SCAN+rVV10", "starting_structure": "a measured one from the Crystallography Open Database"}, "ground_state": {"method": "r²SCAN+rVV10", "program": "dft", "energy_above_hull_meV_per_atom": 0, "magnetic_order": "none"}, "notes_on_the_results": {"notes": ["The same calculation in plain r²SCAN gives 41.20 eV. Part of that difference is the core's own, and alike in all of the element's crystals.", "The remaining notes are on the crystal's structure and ground state.", "In r²SCAN+rVV10, a gap as narrow as this crystal's is often half the real one, or less."]}, "run_times": {"this_property": ["HSE06 single point (8 atoms, 72 k-points): 24 s on 16 vCPUs (AMD EPYC).", "r²SCAN DFPT permittivity and Born charges with their ground state (8 atoms, 144 k-points, further k-points of its own for the field's response): 67 s on 16 vCPUs (AMD EPYC).", "pydefect, image-charge correction: 2 s on 4 vCPUs (AMD EPYC).", "HSE06 ΔSCF core-level binding energy from a ground state and a spin-polarised core-hole run (64 atoms, 9 k-points): 43 min on 32 vCPUs (AMD EPYC).", "r²SCAN+rVV10 single point (8 atoms, 72 k-points): 8 s on 4 vCPUs (AMD EPYC).", "r²SCAN single point (8 atoms, 72 k-points): 6 s on 4 vCPUs (AMD EPYC).", "r²SCAN ΔSCF core-level binding energy from a ground state and a spin-polarised core-hole run (64 atoms, 9 k-points): 3.4 min on 16 vCPUs (AMD EPYC).", "Together these used 24 vCPU-hours."]}}